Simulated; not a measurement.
{"formula": "Zr2Pd2InSb", "space_group": "I-42d", "property": "Seebeck coefficient against doping and temperature", "of": {"carriers": "holes"}, "method": {"name": "Boltzmann equation at a constant relaxation time, on HSE06's bands with spin–orbit coupling, as our own script fitted them to its levels and r²SCAN's", "program": "The DFT code and BoltzTraP2 26.3.1", "known_error": "In our tests on 16 doped crystals with gaps under 1 eV in r²SCAN, it missed 66 measured coefficients by 20 μV/K in the median, and nine in ten by under 70."}, "notes": ["BoltzTraP2 interpolated the bands from 197 k-points that symmetry leaves distinct, and misses further points near the edges by about 3 meV.", "In an intermetallic compound of a transition metal, HSE06 can make the gap far too wide.", "The undoped values hang on the gap, and the coefficient above all on the assumption that electrons and holes have the same relaxation time. At 300 K they hold only for a perfect crystal, since a real one's defects can outnumber so few carriers. At 300 K the coefficient can be tens of μV/K off, since the sums count no state over 18 kT from the Fermi level.", "Each mass is that of one parabolic band with as many holes and the same conductivity or Seebeck coefficient. Those are of the holes alone, and count the undoped crystal's own among them.", "The values without an axis are for grains of all orientations side by side.", "While one sign of carrier conducts, the coefficient depends on how the relaxation time changes with energy, and not on its length. The second set of values has scattering in proportion to the density of states, which in doped crystals missed measurements by more, nearly always falling short, and sometimes had the wrong sign.", "Doping only moves the Fermi level in the static crystal's bands, which is crude at 10²¹ per cm³. Phonon drag and polarons are left out, and whether the crystal can be so doped or so heated isn't calculated.", "The remaining notes are on the crystal's structure and ground state.", "In an intermetallic compound, boride, carbide or silicide of a transition metal, the gap in r²SCAN can be too wide as well as too narrow."], "caution": "Some of these results are doubtful; see the notes after them.", "structure": {"cell": {"a": 6.351, "c": 12.755}, "sites": [["Zr", "8c", 0, 0, 0.2455], ["Pd", "8d", 0.2559, 0.25, 0.125], ["In", "4a", 0, 0, 0], ["Sb", "4b", 0, 0, 0.5]], "relaxed_in": "r²SCAN", "starting_structure": "a calculated one from the Open Quantum Materials Database"}, "values": {"net_doping_per_cm3": [1e+18, 1e+19, 1e+20, 1e+21], "seebeck_coefficient_microvolt_per_K": {"300 K": [583, 386, 200, 76], "600 K": [457, 488, 298, 130], "900 K": [-145, 204, 344, 166]}, "seebeck_coefficient_with_scattering_by_density_of_states_microvolt_per_K": {"300 K": [507, 312, 139, 26], "600 K": [252, 409, 223, 70], "900 K": [-293, -19, 266, 106]}, "seebeck_coefficient_by_axis_microvolt_per_K": {"a": {"300 K": [586, 389, 204, 83], "600 K": [486, 497, 306, 138], "900 K": [-103, 244, 352, 172]}, "c": {"300 K": [577, 380, 192, 53], "600 K": [381, 465, 274, 103], "900 K": [-238, 97, 316, 143]}}, "conductivity_over_relaxation_time_1e18_per_ohm_m_s": {"300 K": [0.027, 0.27, 2.6, 23], "600 K": [0.031, 0.24, 2.3, 21], "900 K": [0.33, 0.35, 2.1, 18]}, "conductivity_over_relaxation_time_by_axis_1e18_per_ohm_m_s": {"a": {"300 K": [0.028, 0.28, 2.8, 26], "600 K": [0.033, 0.26, 2.6, 24], "900 K": [0.35, 0.39, 2.4, 22]}, "c": {"300 K": [0.024, 0.24, 2.3, 16], "600 K": [0.026, 0.19, 1.9, 14], "900 K": [0.31, 0.29, 1.5, 12]}}, "undoped_seebeck_coefficient_microvolt_per_K": {"300 K": -390, "600 K": -232, "900 K": -185}, "undoped_seebeck_coefficient_with_scattering_by_density_of_states_microvolt_per_K": {"300 K": -628, "600 K": -396, "900 K": -314}, "undoped_seebeck_coefficient_by_axis_microvolt_per_K": {"a": {"300 K": -364, "600 K": -188, "900 K": -146}, "c": {"300 K": -445, "600 K": -324, "900 K": -270}}, "undoped_conductivity_over_relaxation_time_1e18_per_ohm_m_s": {"300 K": 1.5e-05, "600 K": 0.023, "900 K": 0.35}, "undoped_conductivity_over_relaxation_time_by_axis_1e18_per_ohm_m_s": {"a": {"300 K": 1.5e-05, "600 K": 0.024, "900 K": 0.35}, "c": {"300 K": 1.4e-05, "600 K": 0.023, "900 K": 0.33}}, "undoped_carriers_of_each_sign_per_cm3": {"300 K": 190000000000000.0, "600 K": 3.2e+17, "900 K": 5.1e+18}, "fermi_level_below_the_valence_band_top_eV": {"300 K": [-0.1, -0.04, 0.03, 0.16], "600 K": [-0.27, -0.15, -0.03, 0.14], "900 K": [-0.34, -0.28, -0.11, 0.1]}, "conductivity_mass_in_electron_masses": {"300 K": [1.1, 1.1, 1.1, 1.2], "600 K": [1.2, 1.2, 1.2, 1.4], "900 K": [1.4, 1.4, 1.4, 1.5]}, "seebeck_mass_in_electron_masses": {"300 K": [2.0, 2.0, 2.1, 2.6], "600 K": [2.3, 2.3, 2.3, 2.5], "900 K": [2.3, 2.3, 2.4, 2.4]}, "highest_power_factor_over_relaxation_time_1e10_W_per_m_K2_s": {"300 K": 13, "600 K": 35, "900 K": 51}, "doping_at_that_power_factor_per_cm3": {"300 K": 1e+21, "600 K": 9e+20, "900 K": 1e+21}, "seebeck_coefficient_at_that_power_factor_microvolt_per_K": {"300 K": 77, "600 K": 140, "900 K": 166}, "with_a_coefficient_of_at_least_100_microvolt_per_K": {"highest_power_factor_over_relaxation_time_1e10_W_per_m_K2_s": {"300 K": 13}, "doping_at_that_power_factor_per_cm3": {"300 K": 5e+20}, "seebeck_coefficient_at_that_power_factor_microvolt_per_K": {"300 K": 100}}, "gap_of_these_bands_eV": 0.63}, "ground_state": {"method": "r²SCAN", "program": "dft", "energy_above_hull_meV_per_atom": 0, "magnetic_order": "none"}, "notes_on_the_results": {"notes": ["The bands are r²SCAN's, corrected by a fit to HSE06's own levels at 35 k-points. Near the edges the fit misses a point that is left out of it by about 2 meV, on average.", "The bands have a gap of 0.63 eV, against a gap of 0.53 eV in r²SCAN with spin–orbit coupling. HSE06 was made self-consistent on a thin k-mesh, which can widen a narrow gap by about 0.05 eV.", "Within 0.3 eV of their top, the valence bands have maxima at Γ (one valley, shared by 2 bands), at Γ (one valley, 0.12 eV lower), at a point near k = (0.1, 0, 0.99) (one valley, in one spin–orbit branch, 0.15 eV lower) and at the zone-boundary point k = (0, 0, 1) (one valley, in one spin–orbit branch, 0.17 eV lower). Here k is in the reciprocal axes of the conventional cell. Valleys with a barrier of under 15 meV between them count as one. Where the coupling parts the spins, a valley that is named for a point may lie beside it.", "The undoped crystal's own electrons and holes change the coefficient by 10 μV/K or more up to 10¹⁸ per cm³ at 600 K and up to 10¹⁹ at 900 K, and the second set's often at heavier doping and lower temperature too. Those values, of which some even have their sign reversed, hang on the gap, and on giving electrons and holes the same relaxation time.", "The highest power factor is sought among the dopings of 10¹⁷ to 10²¹ per cm³ that give the coefficient the carriers' own sign, and leave the Fermi level within 0.5 eV of the gap. At 900 K it is still rising at one of those limits. At 300 K its coefficient is under 100 μV/K in size, so the carriers' own conduction of heat would leave a poor thermoelectric."]}, "run_times": {"this_property": ["r²SCAN+SOC single point with band energies, 6 runs (12 atoms, 75 k-points): from 19 s (bands at 5 k-points) to 50 s (bands at 74 k-points) on 16 vCPUs (AMD EPYC), summing to 3.5 min.", "Gaussian-process model of a hybrid's correction to the bands, 3 runs: 2 s each on 4 vCPUs (Intel Xeon), summing to 6 s.", "HSE06+SOC single point with band energies, 3 runs (12 atoms, 16 k-points, light settings): from 90 s (bands at 9 k-points) to 1.7 min (bands at 12 k-points) on 32 vCPUs (AMD EPYC), summing to 4.8 min.", "BoltzTraP2, band interpolation and Boltzmann transport (12 atoms, 24 bands, 197 irreducible k-points): 9 s on 4 vCPUs (Intel Xeon).", "BoltzTraP2, band interpolation and search for valleys (12 atoms, 24 bands, 197 irreducible k-points): 4 s on 4 vCPUs (Intel Xeon).", "Together these used 3.5 vCPU-hours."]}}